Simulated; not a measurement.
{"formula": "Hf3Pd2N", "space_group": "Cmmm", "property": "Bader charges", "method": {"name": "r²SCAN, with Bader's analysis of the density", "program": "our DFT code", "known_error": "In our tests on over 100 crystals, our DFT code's and VASP's mean charges of an element differed by 0.01 e in the median, and by about 0.3 e at most, in perchlorates, where our DFT code's match a calculation with all the electrons."}, "notes": ["Sites are numbered by element in the order of the structure's list, and are given only where an element's atoms differ by 0.05 e or more.", "A Bader charge is not an oxidation state: in a salt it's usually smaller, and in an alloy it also counts how the atoms share the space.", "Our own script averages the atoms' charges, and gives any maximum of the density on a bond between two like atoms of a non-metal or metalloid to those atoms.", "Electrons between the atoms, as in an electride, count as an atom's unless the density has a maximum there.", "The values leave out spin–orbit coupling."], "values": {"mean_charges_e": {"Hf": 1.52, "Pd": -1.29, "N": -1.98}, "charges_of_unlike_sites_e": {"Hf1": 1.1, "Hf2": 1.73}, "mean_basin_volumes_Å3": {"Hf": 14.3, "Pd": 20.7, "N": 11.9}}, "structure": {"cell": {"a": 4.54, "b": 13.233, "c": 3.208}, "sites": [["Hf", "2a", 0, 0, 0], ["Hf", "4j", 0, 0.3781, 0.5], ["Pd", "4i", 0, 0.1962, 0], ["N", "2b", 0.5, 0, 0]], "relaxed_in": "r²SCAN", "starting_structure": "a calculated one from the Alexandria database"}, "ground_state": {"method": "r²SCAN", "program": "our DFT code", "energy_above_hull_meV_per_atom": 116, "magnetic_order": "none"}, "run_times": {"this_property": ["Our DFT code, r²SCAN single point with Bader charges (6 atoms, 936 k-points): 36 s on 4 vCPUs (Intel Xeon)."]}}